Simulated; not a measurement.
{"material": "amorphous B₄₅Si₃₂Zr₂₃ oxynitride with 20% N", "family": "silicate glasses and oxynitrides", "design": {"base": "B", "second": "Si", "second_percent": 32, "third": "Zr", "third_percent": 23, "fourth": null, "fourth_percent": 0, "nitrogen": 20}, "nominal_atomic_percent": {"B": 17.22, "N": 12.35, "O": 49.39, "Si": 12.24, "Zr": 8.8}, "method": "One cell of this glass, which learned potentials quenched from the melt and DFT then relaxed. One cell's values scatter about the glass's. Springs kept the hot anions from pairing. So fast a quench leaves more disorder than a real glass has, and the composition may really crystallise or unmix. VASP then calculated the cells in r²SCAN+rVV10 at one k-point, without spin. A cell counts as relaxed if no force is over 0.15 eV/Å. A learned potential proposes how the ions follow a strain or a field, and directions in which it slides are pinned. That can leave one cell's modulus a fifth too high. The moduli are Voigt's averages, an upper bound. Neighbours are counted within 1.32 times the cation's usual distance to its three nearest anions, and their means are over the cations. The mean bond length averages each kind of bond's median. The formation energy is from the elements' crystals and molecules, whose runs had their own cutoff and k-meshes, with no correction. The electrons' responses are plain r²SCAN's. The spectrum is of independent electrons on a finer mesh, with the empty bands raised by HSE06's shift. Tauc's line is fitted where α is 30,000 to 200,000 per cm, and no gap is given where it ends well below the cells' lowest transitions. The index is at 633 nm, from ε∞ in a finite field, with that spectrum's dispersion.", "check_against_measurements": {"summary": "Against measurements on dense films and bulk glasses of oxides and oxynitrides, this method's mean error, and its root-mean-square error in a change, were: density 1% low and 5% (45 cases); Young's modulus 18% low and 21% (29 cases); index 1% high and 3% (34 cases); dielectric constant κ 3% low and 37% (76 cases); Tauc gap 13% low and 23% (31 cases, and 1 with no value). Over amorphous materials of all sorts, they were 1% high and 2% for 50 bond lengths, and 1% high and 13% for 53 coordination numbers. No formation energy or thermal conductivity was compared.", "properties": {"density": {"bar": "met", "least_change_taken_as_resolved": "12%"}, "Young's modulus": {"bar": "missed, with an error in a change of 21% (23% among films), against a bar of 11% and 64% for predicting no change", "least_change_taken_as_resolved": "26%"}, "refractive index": {"bar": "missed, with an error in a change of 4.1% among films, against a bar of 3.5% and 19% for predicting no change", "least_change_taken_as_resolved": "7%"}, "dielectric constant κ": {"bar": "missed, with an error in a change of 37% (45% among films), against a bar of 15% and 90% for predicting no change", "least_change_taken_as_resolved": "57%"}, "Tauc gap": {"bar": "missed, with an error in a change of 23%, against a bar of 9% and 39% for predicting no change", "least_change_taken_as_resolved": "26%"}, "mean bond length": {"bar": "missed, with an error in a change of 2.7% among films, against a bar of 2% and 22% for predicting no change", "least_change_taken_as_resolved": "4%"}, "mean coordination number": {"bar": "missed, with an error in a change of 13% (15% among films), against a bar of 10% and 69% for predicting no change", "least_change_taken_as_resolved": "17%"}}}, "atoms_in_the_cell": {"B": 18, "N": 12, "O": 51, "Si": 12, "Zr": 9}, "density_g_per_cm3": 3.152, "youngs_modulus_gpa": 84.099, "mean_coordination": 4.0, "mean_bond_length_angstrom": 1.712, "formation_energy_ev_per_atom": -2.547, "static_dielectric_constant": 8.407, "refractive_index": 1.792, "tauc_gap_ev": 4.532, "bulk_modulus_gpa": 62.212, "shear_modulus_gpa": 32.988, "electronic_dielectric_constant": 3.128, "hse06_gap_between_levels_at_gamma_ev": 4.533, "failures": [], "structure_from_the_learned_potential": {"cubic_cell_side_angstrom": 10.72, "positions_angstrom": {"B": [[7.569, 9.78, 8.699], [5.563, 1.596, 7.319], [0.617, 6.253, 6.1], [0.488, 0.161, 1.269], [4.578, 2.666, 4.755], [9.966, 6.28, 1.81], [9.836, 10.013, 8.079], [2.192, 8.797, 9.18], [4.224, 9.854, 3.557], [9.923, 2.946, 9.294], [9.293, 2.764, 4.73], [9.045, 3.681, 6.941], [6.583, 8.743, 10.519], [2.835, 0.122, 1.689], [1.912, 2.202, 4.229], [9.188, 10.652, 10.588], [7.246, 0.883, 1.375], [7.034, 3.215, 0.694]], "N": [[9.238, 3.773, 8.348], [3.196, 2.171, 4.963], [7.114, 3.892, 10.157], [1.675, 2.896, 2.993], [1.511, 10.318, 2.157], [0.286, 5.318, 1.736], [10.378, 10.694, 6.956], [9.791, 2.759, 6.137], [2.183, 7.897, 8.027], [8.87, 10.245, 9.222], [4.078, 0.092, 2.499], [6.373, 1.952, 1.026]], "O": [[2.224, 8.401, 10.476], [8.701, 6.181, 2.325], [7.819, 8.4, 0.235], [7.617, 9.236, 7.465], [5.954, 4.975, 7.851], [8.426, 0.591, 0.755], [2.858, 0.666, 0.453], [1.912, 10.121, 8.794], [9.768, 3.595, 3.784], [6.047, 7.777, 2.871], [8.143, 4.479, 6.286], [6.158, 0.872, 6.346], [5.452, 8.176, 0.307], [0.418, 1.487, 0.982], [0.876, 5.598, 7.306], [5.454, 1.967, 3.862], [0.753, 9.173, 4.729], [2.861, 10.445, 6.183], [8.61, 6.184, 9.669], [3.528, 4.761, 3.419], [10.412, 10.116, 0.353], [1.617, 1.755, 7.268], [8.353, 1.856, 4.392], [0.53, 6.545, 9.752], [2.039, 3.133, 9.603], [1.525, 7.579, 2.77], [10.182, 8.64, 8.047], [4.561, 3.705, 9.759], [5.116, 3.607, 5.535], [3.183, 8.982, 3.82], [9.76, 3.642, 10.547], [10.197, 6.958, 5.898], [4.732, 6.922, 5.025], [6.806, 5.084, 3.859], [2.801, 5.651, 9.363], [6.451, 9.661, 9.489], [6.724, 0.235, 2.478], [5.356, 9.573, 4.404], [1.667, 6.3, 5.232], [4.132, 2.693, 1.848], [6.293, 2.361, 8.169], [8.324, 9.695, 4.678], [10.314, 7.499, 1.174], [3.761, 6.906, 1.807], [0.876, 1.466, 4.857], [2.74, 4.581, 0.915], [7.092, 7.417, 5.41], [10.447, 1.735, 9.156], [7.826, 3.78, 1.727], [4.185, 1.606, 7.507], [6.205, 5.769, 1.369]], "Si": [[5.938, 3.77, 8.914], [3.1, 4.213, 10.05], [8.591, 4.596, 9.693], [3.006, 3.699, 2.33], [7.383, 5.232, 2.393], [3.008, 1.31, 6.444], [1.593, 6.394, 8.515], [5.183, 1.506, 2.253], [5.352, 7.133, 1.541], [0.197, 1.524, 6.384], [5.872, 7.946, 4.456], [1.56, 9.107, 3.351]], "Zr": [[8.793, 8.433, 6.037], [3.063, 6.578, 3.912], [7.029, 0.475, 4.6], [10.561, 3.376, 2.01], [6.37, 5.152, 5.829], [9.542, 7.878, 10.062], [1.723, 6.728, 0.84], [1.608, 1.242, 9.705], [1.361, 9.305, 6.703]]}}, "structure_relaxed_by_dft": {"cubic_cell_side_angstrom": 10.718, "positions_angstrom": {"B": [[7.563, 9.803, 8.686], [5.571, 1.59, 7.319], [0.615, 6.251, 6.123], [0.49, 0.16, 1.258], [4.584, 2.66, 4.759], [9.969, 6.283, 1.82], [9.828, 10.022, 8.055], [2.174, 8.788, 9.18], [4.215, 9.855, 3.558], [9.923, 2.954, 9.281], [9.307, 2.772, 4.734], [9.051, 3.689, 6.936], [6.584, 8.755, 10.514], [2.833, 0.119, 1.686], [1.913, 2.193, 4.225], [9.192, 10.674, 10.549], [7.247, 0.876, 1.359], [7.034, 3.212, 0.693]], "N": [[9.235, 3.791, 8.344], [3.2, 2.16, 4.96], [7.119, 3.886, 10.159], [1.675, 2.889, 2.993], [1.503, 10.312, 2.15], [0.29, 5.32, 1.733], [10.383, 10.685, 6.928], [9.806, 2.772, 6.141], [2.169, 7.881, 8.038], [8.864, 10.286, 9.186], [4.072, 0.095, 2.497], [6.378, 1.952, 1.029]], "O": [[2.206, 8.4, 10.482], [8.703, 6.178, 2.336], [7.828, 8.417, 0.228], [7.609, 9.247, 7.45], [5.964, 4.979, 7.863], [8.43, 0.579, 0.747], [2.854, 0.649, 0.438], [1.887, 10.109, 8.777], [9.754, 3.612, 3.777], [6.03, 7.777, 2.884], [8.14, 4.475, 6.269], [6.181, 0.879, 6.343], [5.457, 8.179, 0.311], [0.41, 1.491, 0.978], [0.885, 5.566, 7.315], [5.462, 1.957, 3.867], [0.722, 9.16, 4.718], [2.864, 10.429, 6.177], [8.606, 6.194, 9.681], [3.515, 4.755, 3.437], [10.424, 10.127, 0.312], [1.624, 1.756, 7.262], [8.391, 1.829, 4.399], [0.521, 6.526, 9.755], [2.036, 3.127, 9.604], [1.523, 7.568, 2.769], [10.162, 8.639, 8.025], [4.565, 3.709, 9.773], [5.131, 3.595, 5.545], [3.168, 8.985, 3.813], [9.765, 3.65, 10.542], [10.171, 6.921, 5.916], [4.713, 6.94, 5.039], [6.789, 5.097, 3.856], [2.799, 5.651, 9.388], [6.452, 9.683, 9.491], [6.716, 0.228, 2.465], [5.345, 9.58, 4.411], [1.687, 6.378, 5.281], [4.144, 2.692, 1.861], [6.29, 2.356, 8.181], [8.306, 9.674, 4.666], [10.318, 7.506, 1.183], [3.763, 6.895, 1.805], [0.872, 1.457, 4.849], [2.734, 4.565, 0.926], [7.081, 7.415, 5.421], [10.444, 1.743, 9.132], [7.826, 3.778, 1.73], [4.191, 1.587, 7.503], [6.215, 5.775, 1.364]], "Si": [[5.942, 3.768, 8.921], [3.097, 4.205, 10.061], [8.592, 4.604, 9.694], [3.008, 3.689, 2.339], [7.386, 5.23, 2.394], [3.012, 1.299, 6.44], [1.589, 6.377, 8.522], [5.19, 1.49, 2.255], [5.352, 7.134, 1.543], [0.201, 1.519, 6.375], [5.863, 7.956, 4.472], [1.542, 9.099, 3.345]], "Zr": [[8.797, 8.426, 6.04], [3.059, 6.58, 3.917], [7.037, 0.475, 4.586], [10.555, 3.382, 2.013], [6.368, 5.156, 5.836], [9.551, 7.881, 10.074], [1.731, 6.717, 0.839], [1.604, 1.23, 9.691], [1.367, 9.279, 6.684]]}}, "run_times": ["melt and quench on the learned potential PET-MAD-S 1.6 (with VASP's single points, to correct its pressure), 6 runs (97 to 102 atoms): 5,375 to 7,012 s each on 4 vCPUs (AMD EPYC).", "r²SCAN+rVV10 relaxation in VASP, 6 runs (97 to 102 atoms): 197 to 880 s each on 16 vCPUs (AMD EPYC, Intel Xeon).", "r²SCAN response to a field in VASP, 4 runs (97 to 102 atoms): 792 to 2,006 s each on 16 vCPUs (AMD EPYC, Intel Xeon).", "r²SCAN+rVV10 force constants in VASP, 4 runs (97 to 102 atoms): 418 to 543 s each on 16 vCPUs (AMD EPYC, Intel Xeon).", "r²SCAN+rVV10 elastic constants in VASP, 4 runs (97 to 102 atoms): 931 to 1,855 s each on 16 vCPUs (AMD EPYC).", "HSE06 levels in VASP, 4 runs (97 to 102 atoms): 125 to 190 s each on 16 vCPUs (AMD EPYC).", "r²SCAN optical spectrum in VASP, 4 runs (97 to 102 atoms): 391 to 637 s each on 16 vCPUs (AMD EPYC, Intel Xeon).", "r²SCAN response to a field in VASP (again, by damped steps, as the Born charges had missed their sum rule) (99 atoms): 1,594 s on 16 vCPUs (AMD EPYC).", "r²SCAN+rVV10 elastic constants in VASP, with no result, 2 runs: 604 to 648 s each on 16 vCPUs (Intel Xeon)."]}